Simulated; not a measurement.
{"formula": "Ca[B(OH)4]2", "space_group": "P-1", "property": "electric field gradients and quadrupole couplings", "method": {"name": "r²SCAN+rVV10", "program": "dft", "known_error": "In our tests on 74 crystals, 83 quadrupole couplings of various elements lay typically 10% from the measured ones, and within 25% four times in five, though small ones can be far off."}, "notes": ["The gradients are for atoms at rest. Vzz is the tensor's principal value of largest size. A coupling is the size of eQVzz/h, for the isotope's tabulated quadrupole moment Q (Stone, IAEA, INDC(NDS)-0833, 2021). A site's number counts its element's sites in the structure's order.", "Our tests had no ²H. Where water or a CH₃, NH₃ or NH₄ group turns, a measured coupling is an average, and can be far smaller.", "The remaining notes are on the crystal's structure and ground state.", "The gap in r²SCAN+rVV10 is typically 20 to 30% too narrow, by our tests."], "caution": "Some of these results are doubtful; see the notes after them.", "values": {"sites": {"Ca": {"Vzz_1e21_V_per_m2": 0.47, "asymmetry": 0.79, "isotope": "43Ca", "quadrupole_coupling_size_MHz": 0.466, "highest_NQR_line_MHz": 0.093}, "H1": {"Vzz_1e21_V_per_m2": 4.07, "asymmetry": 0.07, "isotope": "2H", "quadrupole_coupling_size_MHz": 0.281, "highest_NQR_line_MHz": 0.216}, "H2": {"Vzz_1e21_V_per_m2": 3.16, "asymmetry": 0.1, "isotope": "2H", "quadrupole_coupling_size_MHz": 0.218, "highest_NQR_line_MHz": 0.169}, "H3": {"Vzz_1e21_V_per_m2": 3.21, "asymmetry": 0.08, "isotope": "2H", "quadrupole_coupling_size_MHz": 0.222, "highest_NQR_line_MHz": 0.171}, "H4": {"Vzz_1e21_V_per_m2": 3.46, "asymmetry": 0.1, "isotope": "2H", "quadrupole_coupling_size_MHz": 0.239, "highest_NQR_line_MHz": 0.185}, "H5": {"Vzz_1e21_V_per_m2": 3.4, "asymmetry": 0.06, "isotope": "2H", "quadrupole_coupling_size_MHz": 0.235, "highest_NQR_line_MHz": 0.18}, "H6": {"Vzz_1e21_V_per_m2": 3.51, "asymmetry": 0.08, "isotope": "2H", "quadrupole_coupling_size_MHz": 0.242, "highest_NQR_line_MHz": 0.187}, "H7": {"Vzz_1e21_V_per_m2": 3.92, "asymmetry": 0.08, "isotope": "2H", "quadrupole_coupling_size_MHz": 0.271, "highest_NQR_line_MHz": 0.208}, "H8": {"Vzz_1e21_V_per_m2": 3.06, "asymmetry": 0.11, "isotope": "2H", "quadrupole_coupling_size_MHz": 0.211, "highest_NQR_line_MHz": 0.164}, "B1": {"Vzz_1e21_V_per_m2": -0.177, "asymmetry": 0.97, "Vzz_axis": "at 14° to its shortest bond (to O)", "isotope": "11B", "quadrupole_coupling_size_MHz": 0.174, "highest_NQR_line_MHz": 0.1}, "B2": {"Vzz_1e21_V_per_m2": -0.139, "asymmetry": 0.88, "Vzz_axis": "at 18° to its shortest bond (to O)", "isotope": "11B", "quadrupole_coupling_size_MHz": 0.136, "highest_NQR_line_MHz": 0.076}, "O1": {"Vzz_1e21_V_per_m2": 12.9, "asymmetry": 0.7, "isotope": "17O", "quadrupole_coupling_size_MHz": 8.01, "highest_NQR_line_MHz": 2.23}, "O2": {"Vzz_1e21_V_per_m2": 10.3, "asymmetry": 0.83, "isotope": "17O", "quadrupole_coupling_size_MHz": 6.38, "highest_NQR_line_MHz": 1.74}, "O3": {"Vzz_1e21_V_per_m2": 10.6, "asymmetry": 0.75, "isotope": "17O", "quadrupole_coupling_size_MHz": 6.58, "highest_NQR_line_MHz": 1.81}, "O4": {"Vzz_1e21_V_per_m2": 10.6, "asymmetry": 0.74, "isotope": "17O", "quadrupole_coupling_size_MHz": 6.58, "highest_NQR_line_MHz": 1.82}, "O5": {"Vzz_1e21_V_per_m2": 11.8, "asymmetry": 0.93, "isotope": "17O", "quadrupole_coupling_size_MHz": 7.29, "highest_NQR_line_MHz": 1.95}, "O6": {"Vzz_1e21_V_per_m2": 10.6, "asymmetry": 0.86, "isotope": "17O", "quadrupole_coupling_size_MHz": 6.54, "highest_NQR_line_MHz": 1.77}, "O7": {"Vzz_1e21_V_per_m2": 10.8, "asymmetry": 0.92, "isotope": "17O", "quadrupole_coupling_size_MHz": 6.66, "highest_NQR_line_MHz": 1.78}, "O8": {"Vzz_1e21_V_per_m2": 11.0, "asymmetry": 0.77, "isotope": "17O", "quadrupole_coupling_size_MHz": 6.8, "highest_NQR_line_MHz": 1.87}}}, "structure": {"cell": {"a": 5.625, "b": 7.656, "c": 7.851, "alpha": 64.62, "beta": 72.63, "gamma": 71.31}, "sites": [["Ca", "2i", 0.1526, 0.2331, 0.322], ["H", "2i", 0.0693, 0.7305, 0.9599], ["H", "2i", 0.1256, 0.7969, 0.2889], ["H", "2i", 0.1393, 0.3599, 0.7108], ["H", "2i", 0.3317, 0.4645, 0.45], ["H", "2i", 0.3733, 0.7915, 0.5758], ["H", "2i", 0.4111, 0.8466, 0.059], ["H", "2i", 0.4545, 0.3955, 0.0363], ["H", "2i", 0.4467, 0.0465, 0.7936], ["B", "2i", 0.1756, 0.9677, 0.7345], ["B", "2i", 0.4076, 0.4261, 0.7868], ["O", "2i", 0.0137, 0.139, 0.1183], ["O", "2i", 0.0608, 0.1815, 0.6642], ["O", "2i", 0.1947, 0.4788, 0.6891], ["O", "2i", 0.233, 0.9092, 0.5638], ["O", "2i", 0.3085, 0.4504, 0.9733], ["O", "2i", 0.4123, 0.9241, 0.8016], ["O", "2i", 0.4167, 0.4347, 0.3338], ["O", "2i", 0.4473, 0.7778, 0.1892]], "relaxed_in": "r²SCAN+rVV10", "starting_structure": "a calculated one from the Materials Project"}, "ground_state": {"method": "r²SCAN+rVV10", "program": "dft", "energy_above_hull_meV_per_atom": 19, "magnetic_order": "none"}, "notes_on_the_results": {"notes": ["By Löwdin's projections, B1's p orbital along the axis of Vzz holds 0.59 electrons, and the two across it 0.58 each on average; B2's p orbital along the axis of Vzz holds 0.58 electrons, and the two across it 0.58 each on average. These counts move charge from anions to cations, so they compare only between sites with like neighbours, and to about 0.03 electron. In our tests an imbalance of under 0.2 electron followed the gradient poorly.", "Where the asymmetry is near 1, Vzz's sign and axis say little.", "The remaining notes are on the crystal's structure and ground state.", "Another structure of this formula, one from the Materials Project in space group P-1 too but with its atoms arranged differently, lies 15 meV per atom below the crystal."]}, "run_times": {"this_property": ["r²SCAN+rVV10 single point with electric field gradients (38 atoms, 160 k-points): 17 s on 16 vCPUs (AMD EPYC).", "r²SCAN+rVV10 single point (38 atoms, 160 k-points): 27 s on 16 vCPUs (AMD EPYC).", "Together these used 12 vCPU-minutes."]}}